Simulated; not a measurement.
{"formula": "AgGaSe2", "space_group": "I-42d", "property": "large polarons", "method": {"name": "r²SCAN+rVV10, by Fröhlich's model and Feynman's solution of it, from the band masses, the Born charges and the vibrations at Γ, with the response to a field in r²SCAN", "program": "dft", "known_error": "In our tests on six simple semiconductors and halides, the electrons' coupling lay within 20% of the value that follows from measurements in five (listed by Devreese, arXiv:cond-mat/0004497) and was half of it in CuCl (whose measured phonon we took from memory), and holes, edges of d or f bands and compounds of Pb, Bi or Po weren't tested."}, "notes": ["Spin–orbit coupling is left out. Where an edge is made of the levels of Se, other than s levels, it can change that carrier's mass severalfold, and the other values change with the mass.", "Masses are in electron masses, at the polar phonons' energy from each band edge, and α is the Fröhlich coupling. The model leaves out short-range forces, which can trap a carrier whatever its α.", "The remaining notes are on the crystal's structure and ground state.", "r²SCAN+rVV10 puts Cu's and Ag's filled d levels too high, so such a compound's gap is typically 0.6 to 1.1 eV too narrow, and can close."], "caution": "Some of these results are doubtful; see the notes after them.", "structure": {"cell": {"a": 5.989, "c": 10.916}, "sites": [["Ag", "4a", 0, 0, 0], ["Ga", "4b", 0, 0, 0.5], ["Se", "8d", 0.2813, 0.25, 0.125]], "relaxed_in": "r²SCAN+rVV10", "starting_structure": "a calculated one from the Open Quantum Materials Database"}, "values": {"electron_frohlich_coupling": 0.25, "electron_polaron_binding_meV": 6.4, "electron_polaron_mass_m_e": 0.11, "hole_frohlich_coupling": 0.507, "hole_polaron_binding_meV": 13, "hole_polaron_mass_m_e": 0.4, "mean_longitudinal_polar_phonon_meV": 25}, "ground_state": {"method": "r²SCAN+rVV10", "program": "dft", "energy_above_hull_meV_per_atom": 0, "magnetic_order": "none"}, "notes_on_the_results": {"notes": ["ε∞ is 7.75 and ε₀ is 10.4, and 1/ε∞ − 1/ε₀, as a mean over directions, is 0.0333. The longitudinal polar modes that screen most lie between 17 and 33 meV.", "Electrons, at Γ: the conductivity mass is 0.10, and α uses ⟨√m⟩² = 0.098. Summed over the polar modes, α is 0.25, and with a mean phonon of 25 meV the length √(ħ/2mω) is 39.0 Å. The polaron is bound by 6.4 meV, and its mass is 0.11.", "Holes, at Γ: the conductivity mass is 0.35, and α uses ⟨√m⟩² = 0.40. Summed over the polar modes, α is 0.51, and with a mean phonon of 25 meV the length √(ħ/2mω) is 19.5 Å. The polaron is bound by 12.8 meV, and its mass is 0.40. With the band's anisotropy, the coupling adds to the polaron's mass, to first order, as α = 0.70 would in a round band. By direction and band, the masses run from about 0.10 to 0.91 or more, so one mass stands for them only roughly.", "Each band within 0.12 eV of an edge is calculated out to 0.4 Å⁻¹ from it, and interpolated smoothly between the calculated directions. The conductivity mass is from the carriers' mean squared speed in those bands, by Boltzmann's weights. Their kT is set to two fifths of the phonons' energy, so that a parabolic band's current would be carried at that energy.", "For the coupling and the range of masses, a band is taken as a parabola in each direction, which understates α and the polaron's mass where it flattens further out. Where it doesn't reach the phonons' energy, the parabola is fitted where it comes nearest to that, and is rough. In the coupling, a split-off band counts by its Boltzmann factor at 300 K, or is left out if it's over 0.04 eV away and flat in some direction. A polaron's mass is the conductivity mass times the factor that Feynman's whole solution gives for the ellipsoid that best fits its band.", "The lowest vibration at Γ, at 19 cm⁻¹, is too near zero to tell whether the crystal would distort.", "With so narrow a calculated gap, ε∞ and a light band's mass can be far off, and the polarons' values with them.", "The remaining notes are on the crystal's structure and ground state.", "The crystal's relaxation began in space group Cc with 8 atoms in the primitive cell, and ended within 0.03 Å of the higher symmetry of space group I-42d.", "An estimate puts this formula's other structure higher. It rests on a stored DFT result in the DFT code's r²SCAN+rVV10."]}, "run_times": {"this_property": ["r²SCAN+rVV10 finite-difference Γ-point phonons with their ground state (8 atoms, 120 k-points): 4.5 min on 16 vCPUs (Intel Xeon).", "r²SCAN DFPT permittivity and Born charges with their ground state (8 atoms, 120 k-points, further k-points of its own for the field's response): 81 s on 16 vCPUs (AMD EPYC).", "r²SCAN+rVV10 single point with band energies (8 atoms, 120 k-points, bands at 105 k-points): 16 s on 16 vCPUs (AMD EPYC).", "Together these used 98 vCPU-minutes."]}}